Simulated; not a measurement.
{"formula": "Zr6RhP2", "space_group": "P-62m", "property": "plasma frequency and Fermi velocity", "method": {"name": "r²SCAN", "program": "The DFT code and BoltzTraP2 26.3.1", "known_error": "In our tests on 28 metals, its plasma frequencies missed the measured ones by 13% in the median and were mostly too high, most of all in the magnets Fe and FeSn, at 1.7 and 2.6 times the measured."}, "notes": ["BoltzTraP2 interpolated the bands from 280 irreducible k-points. The sums over the Fermi surface are at 300 K, without spin–orbit coupling. The plasma frequency is Drude's, unscreened. All electrons are taken to have one mean free path λ, which isn't calculated. Correlations that make electrons heavier are left out."], "structure": {"cell": {"a": 7.437, "c": 3.599}, "sites": [["Zr", "3f", 0.4178, 0, 0], ["Zr", "3g", 0.7405, 0, 0.5], ["Rh", "1a", 0, 0, 0], ["P", "2d", "1/3", "2/3", 0.5]], "relaxed_in": "r²SCAN", "starting_structure": "a calculated one from the Open Quantum Materials Database"}, "values": {"plasma_frequency_eV": 3.18, "rms_fermi_velocity_1e5_m_per_s": 2.79, "resistivity_times_mean_free_path_1e-16_ohm_m2": 14.6, "lowest_plasma_frequency_eV": 2.54, "highest_plasma_frequency_eV": 4.18, "resistivity_times_mean_free_path_along_best_axis_1e-16_ohm_m2": 9.1, "resistivity_times_mean_free_path_along_worst_axis_1e-16_ohm_m2": 21.1}, "ground_state": {"method": "r²SCAN", "program": "dft", "energy_above_hull_meV_per_atom": 71, "magnetic_order": "none"}, "notes_on_the_results": {"notes": ["The plasma frequency is 2.54 eV in the ab plane and 4.18 along c, with a root mean square of 3.18. On their own k-mesh, these sums have 0.95 states per eV and atom at the Fermi level.", "The resistivity times λ is 21.1 × 10⁻¹⁶ Ω m² in the ab plane and 9.10 along c, with a harmonic mean of 14.6."]}, "run_times": {"this_property": ["r²SCAN single point with band energies, 2 runs (9 atoms, 297 k-points): 20 s (bands at 56 k-points) and 27 s (bands at 120 k-points) on 4 vCPUs (AMD EPYC).", "r²SCAN single point with band energies, 3 runs (9 atoms, 297 k-points): from 16 s (bands at 320 k-points) to 18 s (bands at 280 k-points) on 16 vCPUs (AMD EPYC), summing to 52 s.", "BoltzTraP2, band interpolation and Boltzmann transport, 3 runs (9 atoms, 7 bands): from 3 s (56 irreducible k-points) to 4 s (280 irreducible k-points) on 4 vCPUs (AMD EPYC), summing to 10 s.", "Together these used 18 vCPU-minutes."]}}